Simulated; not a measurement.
{"formula": "HfCoBi", "space_group": "F-43m", "property": "lattice thermal conductivity", "of": {"temperature_K": 600}, "method": {"name": "the phonons' Boltzmann equation with three-phonon, four-phonon and isotope scattering, and wave-like tunnelling between branches, on forces from r²SCAN", "program": "The DFT code, phono3py 4.13 and FourPhonon 1.3, with our own scripts for the force constants", "known_error": "In our test of r²SCAN near 300 K on 44 crystals that are bonded in three dimensions, it lay typically 13% above single crystals' measured values and 50% above polycrystals', and one in ten was off by a factor of 2."}, "notes": ["The crystal is taken as perfectly ordered, and any mixing of its elements on one kind of site, as in a solid solution, would usually lower the conductivity, and greatly if their masses differ widely.", "The conductivity is a mean over directions, for the perfect lattice as it is at 0 K, whether or not that survives to this temperature.", "The force constants were fitted to the forces in 78 randomly displaced supercells, with Born charges found by perturbation theory with r²SCAN.", "The strongest bonds set the cubic forces' share, which says little of a loosely held atom.", "The carriers' medians are weighted by the heat that each mode carries, and that of the free path needn't be the product of the other two. These medians follow whichever modes still carry the heat, so more scattering can raise them.", "Branches are counted from the lowest at each wavevector.", "The phonons' mesh has 4,913 wavevectors, and a listed mode's share of the heat is that of all its equivalent wavevectors together. The modes nearest Γ also stand for the longer waves that the mesh misses, so their shares, and those of the lowest frequencies, depend on the mesh.", "Tunnelling between branches is in the conductivity, and is left out of the shares of the heat and of the medians.", "The grains' walls are taken to scatter every phonon.", "Wavevectors q are in the reciprocal axes of the conventional cell.", "The vibrations are calculated without spin–orbit coupling, which can shift them with such heavy atoms."], "caution": "The crystal's structure or ground state is in some doubt; see the notes after the results.", "structure": {"cell": {"a": 6.151}, "sites": [["Hf", "4a", 0, 0, 0], ["Co", "4c", 0.25, 0.25, 0.25], ["Bi", "4b", 0.5, 0.5, 0.5]], "relaxed_in": "r²SCAN", "starting_structure": "a calculated one, made by putting other elements into a structure from the Materials Project or the Crystallography Open Database and relaxing it with the learned potential PET-OMat"}, "values": {"conductivity_W_per_m_K": 10, "isotopically_pure_conductivity_W_per_m_K": 10, "conductivity_in_100_nm_grains_W_per_m_K": 7.3, "frequency_below_which_heat_is_carried_in_100_nm_grains_cm-1": {"50%": 87, "90%": 134}, "percent_of_heat_by_the_lowest_three_branches_in_100_nm_grains": 83, "lattice_thermal_diffusivity_mm2_per_s": 4.7, "isochoric_heat_capacity_MJ_per_m3_K": 2.11, "heat_carriers": {"median_free_path_nm": 25, "median_speed_km_per_s": 2.3, "median_lifetime_ps": 9.4, "percent_of_heat_capacity_that_carries_half_the_heat": 4.8}, "frequency_below_which_heat_is_carried_cm-1": {"50%": 79, "90%": 128}, "percent_of_heat_by_frequency_cm-1": {"0 to 20": 6, "20 to 40": 15, "40 to 60": 13, "60 to 80": 16, "80 to 100": 24, "100 to 120": 12, "120 to 140": 7, "140 to 160": 5, "over 160": 2}, "percent_of_heat_by_branch": {"1": 21, "2": 30, "3": 36, "4": 8, "5": 2, "6": 2, "7 to 9": 1}, "modes_that_carry_the_most_heat": [{"branch": 3, "at": "q = (1/17, 1/17, 1/17)", "equivalent_wavevectors": 8, "frequency_cm-1": 23, "speed_km_per_s": 4.1, "lifetime_ps": 88, "percent_of_heat": 3.2}, {"branch": 3, "at": "q = (2/17, 0, 0)", "equivalent_wavevectors": 6, "frequency_cm-1": 29, "speed_km_per_s": 4.5, "lifetime_ps": 84, "percent_of_heat": 2.5}, {"branch": 3, "at": "q = (3/17, 1/17, 1/17)", "equivalent_wavevectors": 24, "frequency_cm-1": 46, "speed_km_per_s": 4.3, "lifetime_ps": 21, "percent_of_heat": 1.7}, {"branch": 1, "at": "q = (2/17, 0, 0)", "equivalent_wavevectors": 6, "frequency_cm-1": 14, "speed_km_per_s": 2.1, "lifetime_ps": 210, "percent_of_heat": 1.5}, {"branch": 2, "at": "q = (2/17, 0, 0)", "equivalent_wavevectors": 6, "frequency_cm-1": 14, "speed_km_per_s": 2.1, "lifetime_ps": 210, "percent_of_heat": 1.5}, {"branch": 3, "at": "q = (2/17, 2/17, 0)", "equivalent_wavevectors": 12, "frequency_cm-1": 38, "speed_km_per_s": 4.1, "lifetime_ps": 31, "percent_of_heat": 1.3}, {"branch": 1, "at": "q = (2/17, 2/17, 0)", "equivalent_wavevectors": 12, "frequency_cm-1": 20, "speed_km_per_s": 2.2, "lifetime_ps": 100, "percent_of_heat": 1.2}, {"branch": 3, "at": "q = (5/17, 3/17, 1/17)", "equivalent_wavevectors": 48, "frequency_cm-1": 78, "speed_km_per_s": 3.8, "lifetime_ps": 9.1, "percent_of_heat": 1.1}], "heat_capacity_weighted_anharmonic_linewidth_percent_of_frequency": 1.3, "cubic_forces_at_classical_thermal_displacements_percent_of_harmonic": 17, "four_phonon_percent_of_heat_carrying_phonons_scattering": 8, "tunnelling_percent_of_conductivity": 1}, "ground_state": {"method": "r²SCAN", "program": "dft", "energy_above_hull_meV_per_atom": 0, "magnetic_order": "none"}, "notes_on_the_results": {"notes": ["The conductivity would be 9% higher without four-phonon scattering, and 3% lower in the relaxation-time approximation.", "Our own correction for the longest sound waves, which phono3py's mesh samples poorly, gives 5% of the conductivity.", "By the fitted force constants, the lowest optical mode at Γ is 150 cm⁻¹, with 54% of its kinetic energy on Hf and 46% on Bi; and the lowest mode of the waves that double the cell, at X, is 71 cm⁻¹, moving the atoms mostly along the wavevector, with 50% of its kinetic energy on Hf and 50% on Bi. A mode can be low because its atoms are heavy, so these shares needn't show which atom is held most loosely.", "A separate calculation of its harmonic spectrum, by frozen waves, found no imaginary mode at its own wavevectors.", "The remaining notes are on the crystal's structure and ground state.", "Spin–orbit coupling narrows the gap in r²SCAN little, if at all. In our tests on such compounds of Pb, Bi or Po, that gap was typically 20 to 30% narrower than HSE06's, which may itself be too wide."]}, "run_times": {"this_property": ["Drawing of randomly displaced supercells: 1 s on 4 vCPUs (AMD EPYC).", "r²SCAN single point, 76 runs: from 22 s (24 atoms, 12 k-points) to 59 s (24 atoms, 24 k-points) on 4 vCPUs (AMD EPYC), summing to 47 min.", "r²SCAN single point, 6 runs (30 atoms): from 18 s (18 k-points) to 36 s (36 k-points) on 16 vCPUs (AMD EPYC), summing to 2.4 min.", "r²SCAN DFPT permittivity and Born charges with their ground state (3 atoms, 6×6×6 k-mesh, further k-points of its own for the field's response): 12 s on 4 vCPUs (AMD EPYC).", "phono3py and FourPhonon, phonon Boltzmann transport with three-phonon scattering and randomly sampled four-phonon processes, after a fit of force constants to given forces (3 atoms, 4,913 three-phonon q-points): 1.9 min on 16 vCPUs (AMD EPYC).", "Together these used 4.3 vCPU-hours."]}}